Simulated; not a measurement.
{"formula": "Ti5TaN6", "space_group": "C2/m", "property": "Bader charges", "method": {"name": "r²SCAN, with Bader's analysis of the density", "program": "our DFT code", "known_error": "In our tests on over 100 crystals, our DFT code's and VASP's mean charges of an element differed by 0.01 e in the median, and by about 0.3 e at most, in perchlorates, where our DFT code's match a calculation with all the electrons."}, "notes": ["A Bader charge is not an oxidation state: in a salt it's usually smaller, and in an alloy it also counts how the atoms share the space.", "Our own script averages the atoms' charges, and gives any maximum of the density on a bond between two like atoms of a non-metal or metalloid to those atoms.", "Electrons between the atoms, as in an electride, count as an atom's unless the density has a maximum there.", "The values leave out spin–orbit coupling."], "structure": {"cell": {"a": 5.222, "b": 9.048, "c": 5.221, "beta": 109.46}, "sites": [["Ti", "2a", 0, 0, 0], ["Ti", "4g", 0, 0.3307, 0], ["Ti", "4h", 0, 0.1662, 0.5], ["Ta", "2d", 0, 0.5, 0.5], ["N", "4i", 0.2485, 0, 0.753], ["N", "8j", 0.2484, 0.1679, 0.2492]], "relaxed_in": "r²SCAN", "starting_structure": "a calculated one from the Alexandria database"}, "values": {"mean_charges_e": {"Ti": 1.8, "Ta": 2.15, "N": -1.86}, "mean_basin_volumes_Å3": {"Ti": 7.8, "Ta": 10.4, "N": 11.2}}, "ground_state": {"method": "r²SCAN", "program": "our DFT code", "energy_above_hull_meV_per_atom": 39, "magnetic_order": "none"}, "run_times": {"this_property": ["Our DFT code, r²SCAN single point with Bader charges (12 atoms, 900 k-points): 14 s on 16 vCPUs (AMD EPYC)."]}}